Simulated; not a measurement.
{"formula": "Ti6Mo5Ni", "space_group": "Cmmm", "property": "orbital make-up of the electronic states", "method": {"name": "r²SCAN, with Löwdin's projections of the states", "program": "our DFT code", "known_error": "In our tests on 61 crystals, our DFT code and VASP agreed within 0.05 eV on a centre and 1 point on a share nine times in ten, but another choice of orbitals often changes a share by 10 to 60% of itself, and typically moves a centre by 0.1 eV, or by 0.3 for an early metal's d and 0.7 for a metal's p."}, "notes": ["Our DFT code projects the states on free atoms' orbitals, made orthogonal by Löwdin's method, and our own script averages over energy, so counts and shares are approximate.", "A shell's centre is the mean energy of the middle 80% of its filled states, over all its element's atoms, and its marks are the means around their 10% and 90% points. Its count includes its share of the bonds, so a formally empty shell has one too.", "Energies are from the Fermi level, and states are counted down to −12 eV, or −17 for Ti 3d and Mo 4d. A shell may have gaps between its marks, so its centre is a mean and needn't be a level. Weight in a distant band can pull a mark far out, and the centre too.", "Densities of states are of both spins, and are converged to about 5%, except beside narrow peaks and in dips. Those at the Fermi level are averaged over about 0.1 eV, so beside a steep edge they take in its tail.", "The rest of the states lies in shells that aren't named, such as most elements' outer s, or in no orbital, as between the atoms. Most metals' empty p shells aren't projected on, so their neighbours' counts and shares take in part of that weight."], "values": {"filled_shells": {"Ti 3d": {"electrons_per_atom": 2.9, "centre_eV": -1.53, "lower_mark_eV": -3.2, "upper_mark_eV": -0.3}, "Mo 4d": {"electrons_per_atom": 5.5, "centre_eV": -1.74, "lower_mark_eV": -3.3, "upper_mark_eV": -0.4}, "Ni 3d": {"electrons_per_atom": 8.8, "centre_eV": -2.17, "lower_mark_eV": -3.0, "upper_mark_eV": -1.1}}, "states_at_the_fermi_level_per_eV_per_atom": 1.05, "mean_states_per_eV_per_atom_in_ranges_from_the_fermi_level": {"−1.5 to 0 eV": 1.4, "−0.3 to 0 eV": 1.36, "0 to 0.3 eV": 0.87, "0 to 1.5 eV": 0.71}, "shares_at_the_fermi_level_percent": {"Mo 4d": 41, "Ti 3d": 41, "Ni 3d": 2, "the rest": 16}, "states_at_the_fermi_level_per_eV_per_atom_of_its_element": {"Ti 3d": 0.86, "Mo 4d": 1.04, "Ni 3d": 0.25}}, "structure": {"cell": {"a": 4.43, "b": 13.217, "c": 6.255}, "sites": [["Ti", "4k", 0, 0, 0.2514], ["Ti", "8n", 0, 0.3336, 0.2546], ["Mo", "2b", 0.5, 0, 0], ["Mo", "4i", 0, 0.1659, 0], ["Mo", "4j", 0, 0.1642, 0.5], ["Ni", "2c", 0.5, 0, 0.5]], "relaxed_in": "r²SCAN", "starting_structure": "a calculated one from the Alexandria database"}, "ground_state": {"method": "r²SCAN", "program": "our DFT code", "energy_above_hull_meV_per_atom": 70, "magnetic_order": "none"}, "notes_on_the_results": {"notes": ["Within 1.5 eV of the Fermi level the density of states, per eV and atom and averaged over about 0.1 eV, is highest (1.63) at −0.40 eV. Within 1.5 eV of the Fermi level it is lowest (0.43) at the upper end of that range."]}, "run_times": {"this_property": ["Our DFT code, r²SCAN single point with density of states (12 atoms, 486 k-points, 2,816-point k-mesh for the density of states): 49 s on 16 vCPUs (AMD EPYC)."]}}